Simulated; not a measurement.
{"material": "amorphous Y₀.₈Al₀.₂O₁.₅ on Si₃Ge", "family": "amorphous insulators on silicon, germanium and other cubic channels", "design": {"channel": "Si3Ge", "host": "Y", "guest": "Al", "share": 0.2, "nitrogen": 0}, "what": "one periodic stack of amorphous Y₀.₈Al₀.₂O₁.₅ and Si₃Ge(001), with two interfaces", "formula": "Al9Y37Ge24O85Si64", "method": "A stack is periodic, with two abrupt interfaces on Si₃Ge(001), and has no native oxide, interlayer, hydrogen or fixed charge. The insulator has just enough extra anions to take the electrons of the faces' cut bonds. The channel is an unstrained, ordered cell of eight atoms, and not a random alloy. The insulator was melted and quenched between the faces by the learned potential PET-MAD, with every mass set to 25 u, under restraints that keep the channel whole, its back bonds free of anions, the anions apart and the film unpolarised. Then r²SCAN relaxed it for up to about eight steps at one k-point, with the channel's inner planes held, and lined up the two sides by the potentials at their atoms. The insulator's edges are medians over 6 cells of the glass alone, which PET-MAD quenched and r²SCAN relaxed. They are from PBE0 with 1/ε∞ of exact exchange, in one snapshot of PET-MAD's zero-point and 300 K vibrations. The channel's edges are HSE06's at r²SCAN's lattice, with the valence edge raised as spin–orbit coupling raises r²SCAN's. The code is our DFT code, but for the channel's lattice and spin–orbit shift and the glass's ε∞, which are VASP's.", "check_against_measurements": {"summary": "This method failed its check, against internal photoemission from one group on 12 channels and photoemission from seven groups on silicon. Between channels, a change in the insulator's conduction edge over the channel's valence edge was 0.68 eV off (root mean square), where 0.5 was allowed and predicting no change gives 0.70. A change of insulator was 0.69 eV off for electrons, against 0.64, and 0.87 for holes, against 0.92. Without silica, both were about twice as far off as predicting no change. Against internal photoemission, the conduction edges of insulators other than silica lay 0.5 eV too low on silicon, on average, and 0.5 eV too high on germanium. Barriers for holes were 0.7 eV too high on average, and Al₂O₃'s and HfO₂'s on silicon 0.9 to 2.3 eV too high. Nine of the alloy channels weren't compared, SiGe among them. The channel's gap, which the barrier for electrons subtracts, is unchecked, as are the density, the permittivity and the bonds.", "properties": {}}, "caveats": ["The potential feels no long-range field, and it sets where the ions near the interface end up, and so the interface's dipole. Melting eight pairs again in r²SCAN moved their mean barriers by up to 0.7 eV, and the standard errors leave that out.", "A stack has a gap if r²SCAN gives it over 0.3 eV at its one k-point. The others are averaged in, and the mean is unsound if they are the majority.", "By our own rule, a cell is partly crystallised if its cations' strongest Bragg peak is over half a perfect crystal's. Glassy ones have 0.15 to 0.4 of it, and some lie between.", "The hybrid's gaps of these glasses can miss those of real films by about 2 eV either way. Silica's is 9.9 eV against a measured 8.9 (Afanas'ev and Stesmans, 2000)."], "against_photoemission": "This very pair wasn't compared. In the check's Y₂O₃ on Si, the insulator's conduction edge over the channel's valence edge is 0.13 eV below the median of 2 series of measurements (whose values span 0.4 eV), and the barrier for holes is 0.14 eV below the median of 2 series of measurements (whose values span 0.8 eV). This design may miss by another amount.", "this_stack": {"electron_barrier_ev": 2.191, "hole_barrier_ev": 2.993, "r2scan_gap_at_one_k_point_ev": 1.181}, "mean_of_all_stacks": {"electron_barrier_ev": 2.164, "hole_barrier_ev": 3.016, "percent_with_a_gap": 90.0}, "partly_crystallised": false, "strongest_bragg_peak_of_the_cations": 0.277, "mean_atom_of_the_channel_faces": {"bonds_to_insulator_anions": 2.062, "bonds_to_insulator_cations": 0.0, "bonds_along_the_face": 0.0, "share_with_under_four_bonds": 0.0}, "largest_force_left_ev_angstrom": 0.105, "quench_ps": 13.8, "structure_from_learned_potential": {"lattice_angstrom": [[10.99, 0.0, 0.0], [0.0, 10.99, 0.0], [0.0, 0.0, 31.456]], "sites_fractional": [["Si", 0.9866, 0.9858, 0.4429], ["Si", 0.2835, 0.2733, 0.4404], ["Si", 0.02, 0.5277, 0.4362], ["Si", 0.2327, 0.7271, 0.4412], ["Si", 0.5189, 0.0139, 0.4314], ["Si", 0.7236, 0.2344, 0.4419], ["Si", 0.4817, 0.4879, 0.4416], ["Si", 0.7812, 0.7795, 0.4385], ["Ge", 0.1291, 0.375, 0.3975], ["Si", 0.3793, 0.1328, 0.3931], ["Ge", 0.1263, 0.8756, 0.3978], ["Si", 0.3771, 0.6275, 0.3963], ["Ge", 0.6237, 0.3791, 0.3971], ["Si", 0.8794, 0.1322, 0.3996], ["Ge", 0.6313, 0.8697, 0.3921], ["Si", 0.8834, 0.6366, 0.3938], ["Si", 0.0015, 0.2512, 0.3524], ["Ge", 0.2513, 0.0025, 0.351], ["Si", 0.0041, 0.7558, 0.3492], ["Ge", 0.2524, 0.501, 0.3504], ["Si", 0.5036, 0.2542, 0.3494], ["Ge", 0.7572, 0.0074, 0.3502], ["Si", 0.499, 0.7477, 0.35], ["Ge", 0.7534, 0.5049, 0.3517], ["Si", 0.1236, 0.1264, 0.3057], ["Si", 0.3764, 0.3736, 0.3057], ["Si", 0.1236, 0.6264, 0.3057], ["Si", 0.3764, 0.8736, 0.3057], ["Si", 0.6236, 0.1264, 0.3057], ["Si", 0.8764, 0.3736, 0.3057], ["Si", 0.6236, 0.6264, 0.3057], ["Si", 0.8764, 0.8736, 0.3057], ["Si", 0.9986, 0.0014, 0.263], ["Si", 0.2514, 0.2486, 0.263], ["Si", 0.9986, 0.5014, 0.263], ["Si", 0.2514, 0.7486, 0.263], ["Si", 0.4986, 0.0014, 0.263], ["Si", 0.7514, 0.2486, 0.263], ["Si", 0.4986, 0.5014, 0.263], ["Si", 0.7514, 0.7486, 0.263], ["Ge", 0.1236, 0.3736, 0.2193], ["Si", 0.3764, 0.1264, 0.2193], ["Ge", 0.1236, 0.8736, 0.2193], ["Si", 0.3764, 0.6264, 0.2193], ["Ge", 0.6236, 0.3736, 0.2193], ["Si", 0.8764, 0.1264, 0.2193], ["Ge", 0.6236, 0.8736, 0.2193], ["Si", 0.8764, 0.6264, 0.2193], ["Si", 0.9986, 0.2486, 0.1747], ["Ge", 0.2514, 0.0014, 0.1747], ["Si", 0.9986, 0.7486, 0.1747], ["Ge", 0.2514, 0.5014, 0.1747], ["Si", 0.4986, 0.2486, 0.1747], ["Ge", 0.7514, 0.0014, 0.1747], ["Si", 0.4986, 0.7486, 0.1747], ["Ge", 0.7514, 0.5014, 0.1747], ["Si", 0.1236, 0.1264, 0.131], ["Si", 0.3764, 0.3736, 0.131], ["Si", 0.1236, 0.6264, 0.131], ["Si", 0.3764, 0.8736, 0.131], ["Si", 0.6236, 0.1264, 0.131], ["Si", 0.8764, 0.3736, 0.131], ["Si", 0.6236, 0.6264, 0.131], ["Si", 0.8764, 0.8736, 0.131], ["Si", 0.9999, 0.9991, 0.0903], ["Si", 0.2553, 0.2455, 0.0887], ["Si", 0.9977, 0.5002, 0.0858], ["Si", 0.2527, 0.7442, 0.0874], ["Si", 0.5044, 0.997, 0.0871], ["Si", 0.7513, 0.2481, 0.0878], ["Si", 0.4953, 0.5041, 0.0877], ["Si", 0.7507, 0.7491, 0.0866], ["Ge", 0.1204, 0.3603, 0.045], ["Si", 0.3899, 0.1312, 0.0444], ["Ge", 0.117, 0.8674, 0.0471], ["Si", 0.379, 0.6297, 0.0405], ["Ge", 0.6189, 0.3719, 0.0454], ["Si", 0.8782, 0.1191, 0.0462], ["Ge", 0.6096, 0.8563, 0.0407], ["Si", 0.8777, 0.6299, 0.0405], ["Si", 0.0224, 0.21, 0.0011], ["Ge", 0.2445, 0.0087, 0.0084], ["Si", 0.9846, 0.7708, 0.9959], ["Ge", 0.2619, 0.4709, 0.0006], ["Si", 0.4855, 0.2714, 0.9956], ["Ge", 0.766, 0.9761, 0.003], ["Si", 0.5055, 0.723, 0.9826], ["Ge", 0.7278, 0.5145, 0.0], ["Al", 0.806, 0.1661, 0.7495], ["O", 0.9408, 0.4717, 0.4735], ["Y", 0.5211, 0.2584, 0.8767], ["O", 0.7632, 0.4488, 0.9511], ["Al", 0.7329, 0.0901, 0.6148], ["O", 0.1731, 0.6049, 0.8475], ["O", 0.0472, 0.3542, 0.8567], ["O", 0.5306, 0.5484, 0.4863], ["O", 0.2686, 0.2474, 0.7848], ["O", 0.0469, 0.0266, 0.4879], ["O", 0.9079, 0.7935, 0.7806], ["Y", 0.9366, 0.974, 0.8119], ["O", 0.5425, 0.5638, 0.5942], ["Y", 0.1636, 0.7068, 0.5509], ["O", 0.2852, 0.9408, 0.9603], ["O", 0.2895, 0.7759, 0.487], ["O", 0.9727, 0.6912, 0.5378], ["Y", 0.0735, 0.2234, 0.7651], ["Y", 0.2966, 0.1076, 0.8373], ["O", 0.4711, 0.7362, 0.8639], ["O", 0.0661, 0.7437, 0.954], ["Y", 0.4655, 0.2617, 0.7523], ["O", 0.1029, 0.4258, 0.7632], ["O", 0.8775, 0.8861, 0.4552], ["Y", 0.2587, 0.9436, 0.748], ["O", 0.5611, 0.7921, 0.6495], ["Al", 0.2968, 0.1737, 0.6816], ["O", 0.8505, 0.5315, 0.7964], ["O", 0.1578, 0.1089, 0.8878], ["O", 0.4158, 0.0958, 0.55], ["O", 0.3432, 0.0908, 0.6345], ["O", 0.9699, 0.2604, 0.9561], ["O", 0.9544, 0.8233, 0.6719], ["O", 0.3579, 0.8289, 0.6992], ["O", 0.1049, 0.7258, 0.618], ["O", 0.7446, 0.7015, 0.8826], ["O", 0.7724, 0.7052, 0.6039], ["O", 0.2526, 0.2098, 0.4855], ["O", 0.0367, 0.5966, 0.7048], ["Al", 0.4505, 0.1867, 0.5958], ["O", 0.3537, 0.3166, 0.6014], ["O", 0.6062, 0.8922, 0.7342], ["O", 0.859, 0.1996, 0.6189], ["O", 0.1235, 0.039, 0.7917], ["Y", 0.0304, 0.6221, 0.7735], ["O", 0.5987, 0.6406, 0.7802], ["O", 0.8819, 0.1951, 0.7994], ["O", 0.3944, 0.6847, 0.9476], ["O", 0.3856, 0.0847, 0.718], ["Y", 0.2316, 0.4211, 0.821], ["O", 0.7808, 0.4445, 0.6639], ["O", 0.1277, 0.6252, 0.453], ["O", 0.7252, 0.2719, 0.4917], ["Y", 0.7654, 0.2503, 0.9437], ["O", 0.5631, 0.2751, 0.5625], ["O", 0.1247, 0.1098, 0.9838], ["O", 0.9417, 0.9296, 0.8801], ["O", 0.5997, 0.6043, 0.979], ["Y", 0.2061, 0.6526, 0.9156], ["O", 0.1862, 0.7551, 0.7604], ["O", 0.3758, 0.5397, 0.7972], ["Y", 0.1883, 0.7215, 0.6834], ["O", 0.75, 0.0461, 0.5594], ["Y", 0.8179, 0.8111, 0.5484], ["Y", 0.7172, 0.4838, 0.7276], ["Al", 0.8578, 0.3645, 0.624], ["Al", 0.2294, 0.0134, 0.6039], ["O", 0.7268, 0.9231, 0.8312], ["O", 0.7677, 0.0046, 0.6606], ["O", 0.5986, 0.3928, 0.7752], ["Y", 0.9707, 0.4839, 0.5405], ["Y", 0.966, 0.1158, 0.5485], ["O", 0.3701, 0.3563, 0.9831], ["Y", 0.5206, 0.9773, 0.6746], ["Y", 0.7615, 0.8912, 0.9029], ["O", 0.758, 0.6704, 0.7073], ["O", 0.7316, 0.2639, 0.879], ["O", 0.6237, 0.1145, 0.4478], ["Y", 0.2719, 0.0113, 0.5119], ["O", 0.895, 0.0298, 0.7393], ["O", 0.0259, 0.2962, 0.5433], ["O", 0.0031, 0.4324, 0.6327], ["Y", 0.1296, 0.4225, 0.6882], ["Y", 0.3154, 0.7292, 0.8206], ["O", 0.1398, 0.1922, 0.6961], ["O", 0.7144, 0.7459, 0.4831], ["Y", 0.5152, 0.7571, 0.4976], ["Al", 0.6094, 0.7103, 0.6047], ["Y", 0.1458, 0.2915, 0.9117], ["O", 0.2672, 0.5535, 0.6674], ["O", 0.5917, 0.7929, 0.5558], ["Y", 0.6003, 0.1205, 0.5221], ["O", 0.1218, 0.9799, 0.6445], ["O", 0.1738, 0.5106, 0.5474], ["Y", 0.1047, 0.9493, 0.9188], ["O", 0.7442, 0.046, 0.9523], ["O", 0.3533, 0.3188, 0.6914], ["Y", 0.9581, 0.1019, 0.674], ["O", 0.3813, 0.3819, 0.4541], ["O", 0.1902, 0.4779, 0.9491], ["O", 0.5582, 0.2426, 0.9521], ["O", 0.5407, 0.5204, 0.6974], ["Y", 0.8901, 0.6193, 0.6537], ["O", 0.5777, 0.8166, 0.9472], ["O", 0.3157, 0.3048, 0.8727], ["O", 0.6493, 0.145, 0.7471], ["Y", 0.5719, 0.0005, 0.7954], ["Y", 0.4273, 0.4618, 0.6455], ["Y", 0.4173, 0.8882, 0.9095], ["Y", 0.8034, 0.8636, 0.7136], ["Y", 0.6298, 0.4444, 0.5457], ["O", 0.2537, 0.8909, 0.5681], ["Y", 0.5804, 0.615, 0.9034], ["O", 0.1655, 0.1138, 0.5661], ["O", 0.5771, 0.1193, 0.6251], ["O", 0.8993, 0.2568, 0.716], ["Y", 0.7539, 0.7097, 0.8141], ["Y", 0.8579, 0.3616, 0.8371], ["O", 0.5587, 0.4672, 0.8586], ["Al", 0.0252, 0.8632, 0.6243], ["O", 0.3767, 0.9281, 0.8004], ["O", 0.8811, 0.8689, 0.9782], ["O", 0.4745, 0.9604, 0.4783], ["O", 0.804, 0.4292, 0.5754], ["Al", 0.531, 0.5109, 0.805], ["O", 0.2341, 0.8345, 0.8825], ["O", 0.4891, 0.1753, 0.8134], ["O", 0.9546, 0.9304, 0.5811], ["Y", 0.5281, 0.7094, 0.7144], ["O", 0.4588, 0.0582, 0.882], ["Y", 0.2201, 0.3153, 0.5485]]}, "structure_after_r2scan": {"lattice_angstrom": [[10.99, 0.0, 0.0], [0.0, 10.99, 0.0], [0.0, 0.0, 31.456]], "sites_fractional": [["Si", 0.9838, 0.9827, 0.4419], ["Si", 0.2821, 0.2689, 0.4392], ["Si", 0.0168, 0.5262, 0.4352], ["Si", 0.2284, 0.7248, 0.4399], ["Si", 0.5175, 0.012, 0.4304], ["Si", 0.7187, 0.2333, 0.4411], ["Si", 0.4777, 0.4845, 0.4402], ["Si", 0.7769, 0.7793, 0.4368], ["Ge", 0.1271, 0.3725, 0.3977], ["Si", 0.3786, 0.1309, 0.3923], ["Ge", 0.1236, 0.8742, 0.3971], ["Si", 0.375, 0.6266, 0.3959], ["Ge", 0.622, 0.3783, 0.3963], ["Si", 0.8786, 0.133, 0.4003], ["Ge", 0.629, 0.8696, 0.3909], ["Si", 0.8814, 0.6362, 0.3933], ["Si", 0.0004, 0.2502, 0.3519], ["Ge", 0.2502, 0.001, 0.3504], ["Si", 0.0025, 0.7542, 0.3486], ["Ge", 0.2506, 0.4991, 0.3501], ["Si", 0.5028, 0.2533, 0.3487], ["Ge", 0.7577, 0.0083, 0.3502], ["Si", 0.4976, 0.7464, 0.3494], ["Ge", 0.7529, 0.5046, 0.351], ["Si", 0.1236, 0.1264, 0.3057], ["Si", 0.3764, 0.3736, 0.3057], ["Si", 0.1236, 0.6264, 0.3057], ["Si", 0.3764, 0.8736, 0.3057], ["Si", 0.6236, 0.1264, 0.3057], ["Si", 0.8764, 0.3736, 0.3057], ["Si", 0.6236, 0.6264, 0.3057], ["Si", 0.8764, 0.8736, 0.3057], ["Si", 0.9986, 0.0014, 0.263], ["Si", 0.2514, 0.2486, 0.263], ["Si", 0.9986, 0.5014, 0.263], ["Si", 0.2514, 0.7486, 0.263], ["Si", 0.4986, 0.0014, 0.263], ["Si", 0.7514, 0.2486, 0.263], ["Si", 0.4986, 0.5014, 0.263], ["Si", 0.7514, 0.7486, 0.263], ["Ge", 0.1236, 0.3736, 0.2193], ["Si", 0.3764, 0.1264, 0.2193], ["Ge", 0.1236, 0.8736, 0.2193], ["Si", 0.3764, 0.6264, 0.2193], ["Ge", 0.6236, 0.3736, 0.2193], ["Si", 0.8764, 0.1264, 0.2193], ["Ge", 0.6236, 0.8736, 0.2193], ["Si", 0.8764, 0.6264, 0.2193], ["Si", 0.9986, 0.2486, 0.1747], ["Ge", 0.2514, 0.0014, 0.1747], ["Si", 0.9986, 0.7486, 0.1747], ["Ge", 0.2514, 0.5014, 0.1747], ["Si", 0.4986, 0.2486, 0.1747], ["Ge", 0.7514, 0.0014, 0.1747], ["Si", 0.4986, 0.7486, 0.1747], ["Ge", 0.7514, 0.5014, 0.1747], ["Si", 0.1236, 0.1264, 0.131], ["Si", 0.3764, 0.3736, 0.131], ["Si", 0.1236, 0.6264, 0.131], ["Si", 0.3764, 0.8736, 0.131], ["Si", 0.6236, 0.1264, 0.131], ["Si", 0.8764, 0.3736, 0.131], ["Si", 0.6236, 0.6264, 0.131], ["Si", 0.8764, 0.8736, 0.131], ["Si", 0.9992, 0.9997, 0.0902], ["Si", 0.2545, 0.2463, 0.0884], ["Si", 0.9971, 0.5, 0.0859], ["Si", 0.2523, 0.7446, 0.0873], ["Si", 0.504, 0.9972, 0.0865], ["Si", 0.75, 0.2493, 0.0878], ["Si", 0.4945, 0.5044, 0.0874], ["Si", 0.7494, 0.7498, 0.0862], ["Ge", 0.1179, 0.3602, 0.0447], ["Si", 0.3877, 0.1308, 0.0436], ["Ge", 0.1173, 0.869, 0.0469], ["Si", 0.3762, 0.6291, 0.0396], ["Ge", 0.6189, 0.3726, 0.0448], ["Si", 0.8761, 0.1204, 0.0461], ["Ge", 0.6105, 0.8586, 0.039], ["Si", 0.8765, 0.6292, 0.0402], ["Si", 0.0189, 0.2116, 0.0011], ["Ge", 0.2407, 0.0107, 0.0075], ["Si", 0.9845, 0.7716, 0.997], ["Ge", 0.2601, 0.4691, 0.0006], ["Si", 0.4843, 0.2722, 0.996], ["Ge", 0.7678, 0.9772, 0.0017], ["Si", 0.5049, 0.7239, 0.9832], ["Ge", 0.7268, 0.5148, 0.9991], ["Al", 0.8001, 0.1584, 0.7488], ["O", 0.9357, 0.4685, 0.4717], ["Y", 0.5145, 0.2543, 0.8761], ["O", 0.7591, 0.4488, 0.9499], ["Al", 0.7267, 0.0825, 0.6135], ["O", 0.1746, 0.5989, 0.8492], ["O", 0.0416, 0.3482, 0.8546], ["O", 0.5269, 0.5434, 0.4851], ["O", 0.2628, 0.2439, 0.7839], ["O", 0.0452, 0.0197, 0.4872], ["O", 0.9007, 0.7871, 0.7787], ["Y", 0.9308, 0.9681, 0.8098], ["O", 0.5416, 0.5523, 0.5924], ["Y", 0.1544, 0.7021, 0.5486], ["O", 0.2784, 0.9411, 0.9592], ["O", 0.2838, 0.7752, 0.4857], ["O", 0.9647, 0.684, 0.5351], ["Y", 0.0681, 0.2204, 0.764], ["Y", 0.2902, 0.1039, 0.8366], ["O", 0.4652, 0.7339, 0.8632], ["O", 0.0643, 0.7425, 0.9546], ["Y", 0.4585, 0.2577, 0.7515], ["O", 0.0984, 0.4223, 0.7612], ["O", 0.8723, 0.886, 0.4541], ["Y", 0.2501, 0.9379, 0.7467], ["O", 0.5535, 0.7782, 0.6478], ["Al", 0.2911, 0.1671, 0.6806], ["O", 0.8436, 0.5248, 0.7946], ["O", 0.1504, 0.1062, 0.8872], ["O", 0.4108, 0.0892, 0.5487], ["O", 0.3351, 0.0828, 0.6336], ["O", 0.966, 0.2621, 0.9561], ["O", 0.9469, 0.8121, 0.6704], ["O", 0.3506, 0.8246, 0.6971], ["O", 0.0946, 0.717, 0.6157], ["O", 0.7386, 0.7003, 0.8809], ["O", 0.768, 0.6979, 0.6023], ["O", 0.2496, 0.2038, 0.4841], ["O", 0.0349, 0.5889, 0.7017], ["Al", 0.4447, 0.1785, 0.5947], ["O", 0.3474, 0.308, 0.6003], ["O", 0.597, 0.8843, 0.7313], ["O", 0.8536, 0.1924, 0.6172], ["O", 0.117, 0.0345, 0.79], ["Y", 0.0217, 0.6167, 0.7696], ["O", 0.5913, 0.6368, 0.7788], ["O", 0.8774, 0.1879, 0.7983], ["O", 0.3931, 0.6845, 0.9475], ["O", 0.3796, 0.0788, 0.7171], ["Y", 0.2252, 0.4182, 0.8201], ["O", 0.7784, 0.4358, 0.6627], ["O", 0.1245, 0.6227, 0.4527], ["O", 0.7153, 0.2733, 0.491], ["Y", 0.7611, 0.2501, 0.9433], ["O", 0.559, 0.2674, 0.5624], ["O", 0.1216, 0.1123, 0.9835], ["O", 0.9356, 0.9253, 0.8781], ["O", 0.5995, 0.6053, 0.9785], ["Y", 0.2046, 0.6502, 0.9166], ["O", 0.1792, 0.7492, 0.7586], ["O", 0.3692, 0.5363, 0.7954], ["Y", 0.183, 0.7162, 0.6804], ["O", 0.7449, 0.0394, 0.5581], ["Y", 0.8112, 0.8044, 0.5465], ["Y", 0.713, 0.4749, 0.7261], ["Al", 0.8549, 0.3564, 0.6225], ["Al", 0.2205, 0.0061, 0.6032], ["O", 0.7192, 0.9189, 0.8287], ["O", 0.7674, 0.9969, 0.6583], ["O", 0.5913, 0.3887, 0.7746], ["Y", 0.9658, 0.477, 0.5386], ["Y", 0.9615, 0.1083, 0.5474], ["O", 0.3726, 0.3607, 0.9828], ["Y", 0.5045, 0.9633, 0.672], ["Y", 0.754, 0.8906, 0.9003], ["O", 0.754, 0.6605, 0.7061], ["O", 0.7258, 0.2621, 0.8784], ["O", 0.6227, 0.1117, 0.447], ["Y", 0.2681, 0.0041, 0.5109], ["O", 0.8853, 0.0211, 0.738], ["O", 0.0206, 0.2888, 0.5406], ["O", 0.0015, 0.4211, 0.6312], ["Y", 0.1301, 0.4166, 0.6858], ["Y", 0.3094, 0.7255, 0.8206], ["O", 0.1344, 0.1852, 0.6953], ["O", 0.7097, 0.7435, 0.4812], ["Y", 0.5107, 0.7509, 0.4959], ["Al", 0.6053, 0.6994, 0.6027], ["Y", 0.1393, 0.289, 0.9108], ["O", 0.2674, 0.55, 0.6652], ["O", 0.5865, 0.7832, 0.5543], ["Y", 0.595, 0.1137, 0.5213], ["O", 0.1135, 0.9701, 0.6438], ["O", 0.1681, 0.505, 0.5456], ["Y", 0.0977, 0.9452, 0.918], ["O", 0.744, 0.044, 0.9506], ["O", 0.3463, 0.3131, 0.6898], ["Y", 0.9505, 0.096, 0.6732], ["O", 0.3781, 0.3784, 0.4534], ["O", 0.1887, 0.4746, 0.9488], ["O", 0.5549, 0.2411, 0.9521], ["O", 0.5362, 0.5101, 0.6959], ["Y", 0.8853, 0.6105, 0.6516], ["O", 0.5748, 0.8163, 0.9459], ["O", 0.3096, 0.3013, 0.8714], ["O", 0.6434, 0.1401, 0.7469], ["Y", 0.5645, 0.9952, 0.7922], ["Y", 0.4251, 0.454, 0.643], ["Y", 0.4118, 0.8862, 0.9094], ["Y", 0.7946, 0.8558, 0.7111], ["Y", 0.6286, 0.4337, 0.5432], ["O", 0.2469, 0.8848, 0.5674], ["Y", 0.5754, 0.6138, 0.9033], ["O", 0.1594, 0.108, 0.5656], ["O", 0.5698, 0.1074, 0.6239], ["O", 0.893, 0.2488, 0.7154], ["Y", 0.7472, 0.7044, 0.8126], ["Y", 0.8515, 0.3554, 0.8357], ["O", 0.5519, 0.4669, 0.8577], ["Al", 0.0159, 0.8548, 0.6229], ["O", 0.3688, 0.924, 0.7989], ["O", 0.8829, 0.8705, 0.9786], ["O", 0.4719, 0.9571, 0.4768], ["O", 0.8012, 0.423, 0.5743], ["Al", 0.5241, 0.5077, 0.804], ["O", 0.2283, 0.8324, 0.8817], ["O", 0.482, 0.1695, 0.8126], ["O", 0.9496, 0.9212, 0.579], ["Y", 0.5191, 0.6987, 0.7129], ["O", 0.4491, 0.058, 0.8823], ["Y", 0.2141, 0.3088, 0.5472]]}, "definitions": "The barrier for holes is the channel's valence edge less the insulator's, and that for electrons is the insulator's conduction edge less the channel's. By our own rule, the glass's valence edge passes over one filled level for every 20 anions, which in oxides usually puts it 0.2 to 0.7 eV under the highest, and with nitrogen can put it further. Its conduction edge passes over up to as many empty levels that are spread over fewer than ten atoms.", "run_times": ["r²SCAN and HSE06 on the channel's crystal in our DFT code (8 atoms): 120 s on 16 vCPUs (Intel Xeon).", "melt, quench and vibrations of the glass with PET-MAD, 6 runs (100 atoms): 1,628 to 1,835 s each on 4 vCPUs (AMD EPYC, Intel Xeon).", "r²SCAN relaxation of the glass in our DFT code, 6 runs (100 atoms): 88 to 340 s each on 16 vCPUs (AMD EPYC, Intel Xeon).", "levels of the glass in our DFT code, once with HSE06 and twice with dielectric-dependent PBE0, 6 runs (100 atoms): 212 to 380 s each on 16 vCPUs (AMD EPYC, Intel Xeon).", "melt and quench of the insulator on the channel with PET-MAD, 10 runs (219 atoms): 680 to 1,261 s each on 16 vCPUs (AMD EPYC, Intel Xeon).", "r²SCAN relaxation of the stack in our DFT code, 10 runs (219 atoms): 130 to 404 s each on 16 vCPUs (AMD EPYC, Intel Xeon)."]}